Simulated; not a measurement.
{"material": "amorphous SiO₂/largely crystalline HfO₂ with an oxide layer of 50% Hg and 50% Sc", "family": "dipole layers between amorphous silica and largely crystalline hafnia", "design": {"dopant": "Sc", "codopant": "Hg", "share": 50}, "added_cations_1e14_per_cm2": {"Hg": 3.63, "Sc": 3.63}, "method": "Learned potentials made this structure. NEP89 quenched the two films, and PET-MAD relaxed them, and then, with every mass set to 25 u, melted the middle of the stack at 5000 K, held it at 3200 K for 4.5 ps, cooled it to 1400 K in 9 ps and then to 100 K, and relaxed it. r²SCAN at 500 eV (PAW, Γ point, dipole correction) then relaxed it for up to 12 steps, towards 0.12 eV/Å. Atoms tagged 0 stayed where the potentials put them, and those tagged 2 moved as one body. The undoped stacks' and crystalline oxides' values were calculated beforehand in the DFT code, with the same PAW files. A threshold shift is the vacuum step of a blank, which is the same stack with a layer of HfO₂, less this stack's.", "check_against_measurements": "This method missed its check: for six elements, differences between mean shifts were 0.32 V off, where 0.25 was allowed and predicting no change gives 0.44. That supports a large change's direction, and not its size. The other quantities are unchecked. No measured shift was compared for Hg. Measured with Sc alone, in other stacks: −0.05 V for a whole film of its oxide, with fixed charge taken out (Adachi et al., ECS Transactions 11(4), 157, 2007).", "limits": "There is no silicon channel, gate metal or fixed charge, and the layer was put at the interface by hand. The potentials have no explicit long-range electrostatics. PET-MAD's energies favour large dipoles more than r²SCAN's do, so it probably exaggerates differences between layers. The slab's free faces can set its gap. The melt's height is fixed by an assumed volume for each oxide, which the added thickness mostly repeats.", "note": "This is one small glass. Its step scatters from glass to glass by 0.6 to 1.2 V, depending on the layer, so only the mean of many is a prediction. A state's shares are as the DFT code divides it among the atoms, and another division would give other shares.", "zero_of_the_shifts": "The blank only adds HfO₂ to HfO₂, which should shift nothing, yet its vacuum step lies 0.26 ± 0.05 V from that of the stack with no layer, for an unknown cause. So the zero of these shifts is unsure by about that much, and those from the blank were mostly more negative than the measured ones.", "r2SCAN": {"vacuum_step_hafnia_less_silica_eV": -1.368, "slab_gap_eV": 0.438, "highest_filled_state_shares": {"O": 0.92, "Si": 0.03, "Hf": 0.0, "Hg": 0.03, "Sc": 0.01}, "lowest_empty_state_shares": {"O": 0.72, "Si": 0.0, "Hf": 0.04, "Hg": 0.23, "Sc": 0.0}, "threshold_shift_V": 0.82, "largest_force_left_eV_per_angstrom": 0.081, "dopants": {"Hg": {"effective_coordination_number": 2.5, "oxygen_bond_angstrom": 2.159, "share_of_its_oxygens_on_Si": 0.44, "share_of_its_oxygens_on_Hf": 0.56}, "Sc": {"effective_coordination_number": 5.17, "oxygen_bond_angstrom": 2.115, "share_of_its_oxygens_on_Si": 0.52, "share_of_its_oxygens_on_Hf": 0.67}}, "Si_O_Si_bridges": 42, "oxygens_on_one_Si": 12, "O_O_bonds": 0}, "structure_from_the_learned_potentials": {"cell_angstrom": [10.5, 10.5, 28.0], "elements": "O O Si Si O O O O O Si O O O Si Si Si O O Si O Si O O Si O Si O Si O O O O O O O Si Si O Si O Si Si Si O O O Si Si O Si O O O O Si O O Si O O O O O O Si O O O O O Si O Hf O O O O Hf Hf Hf O O O O O Hf O Hf O Hf O O O O Hf Hf O O Hf O O O Hf Hf Hf O O O O Hf O O Hf O O Hf Hf O O O O O O O O Hf O Hf O O O O Hf O O O Hf Hf O Hf O O Hf O O Hg Hg O Hg O O O Sc O O Sc O O Sc O Hg Sc", "tags": "010111000101001111101011001110110110000000100001010000011011101101010011221212221111212121112222121211121222112221121122122111121112122122211212111111111111111111", "positions_angstrom": [[4.548, 9.423, 6.043], [9.867, 3.393, 9.148], [1.286, 8.733, 8.652], [0.672, 2.481, 9.547], [3.765, 7.113, 15.69], [3.308, 0.785, 10.307], [8.358, 1.677, 8.213], [8.595, 7.397, 7.506], [8.01, 4.345, 7.318], [4.394, 6.226, 10.046], [7.079, 8.586, 5.553], [0.691, 1.361, 10.728], [4.397, 6.359, 8.43], [4.321, 5.8, 6.933], [8.786, 0.401, 13.304], [2.385, 0.54, 13.998], [8.846, 8.447, 9.97], [5.591, 5.875, 13.049], [9.319, 5.46, 11.183], [0.946, 1.65, 8.195], [9.362, 7.283, 8.934], [2.76, 8.645, 7.964], [5.87, 1.174, 9.408], [3.313, 3.346, 13.64], [8.089, 6.135, 5.327], [7.242, 4.876, 5.974], [7.018, 8.02, 11.923], [4.358, 1.849, 9.599], [7.444, 1.176, 12.779], [6.336, 0.711, 5.071], [4.64, 7.533, 11.01], [2.856, 5.802, 10.424], [6.229, 2.314, 7.11], [8.877, 10.444, 14.861], [2.689, 4.306, 12.5], [0.662, 1.818, 6.584], [0.393, 9.435, 5.977], [3.767, 2.085, 8.045], [6.037, 2.273, 5.513], [2.039, 2.406, 6.008], [8.977, 3.139, 7.782], [6.831, 1.205, 8.111], [1.897, 0.257, 10.934], [0.237, 0.528, 5.678], [6.647, 10.227, 7.49], [4.456, 2.57, 5.372], [3.451, 2.866, 6.628], [8.576, 8.271, 11.578], [1.895, 8.942, 5.536], [1.953, 4.656, 11.09], [9.952, 2.892, 6.499], [6.951, 3.549, 5.001], [3.434, 4.455, 6.91], [9.718, 8.455, 5.384], [8.378, 7.651, 5.919], [4.658, 3.024, 10.619], [1.867, 3.482, 9.964], [3.227, 8.516, 6.39], [9.099, 9.606, 12.342], [0.374, 4.968, 11.422], [2.041, 10.393, 12.52], [3.613, 6.975, 6.063], [2.211, 2.154, 13.796], [5.676, 5.333, 10.392], [6.135, 9.835, 5.993], [9.017, 5.878, 9.64], [0.512, 7.299, 8.829], [9.32, 6.89, 12.041], [0.296, 9.447, 7.59], [5.799, 5.492, 6.367], [5.562, 7.368, 12.363], [1.438, 9.444, 10.088], [1.298, 0.119, 21.469], [5.132, 8.874, 20.99], [8.992, 2.27, 16.847], [10.429, 0.123, 22.942], [1.032, 7.074, 19.305], [9.135, 1.869, 22.569], [1.297, 7.119, 21.468], [9.135, 8.868, 22.572], [1.162, 5.397, 17.292], [1.037, 1.905, 17.24], [6.091, 0.235, 15.522], [6.699, 6.968, 15.526], [5.178, 7.122, 22.948], [7.535, 7.108, 17.623], [7.989, 0.119, 22.997], [4.896, 5.369, 18.95], [2.41, 1.869, 21.185], [10.185, 5.408, 18.799], [3.727, 3.54, 19.119], [3.657, 5.228, 17.322], [10.43, 7.122, 22.942], [7.989, 3.62, 22.996], [3.882, 8.868, 22.573], [6.546, 7.12, 21.474], [6.18, 5.377, 17.437], [10.382, 5.375, 20.985], [2.232, 0.105, 17.552], [7.658, 1.87, 21.186], [6.21, 2.007, 17.397], [3.52, 3.969, 15.133], [7.514, 3.664, 17.529], [1.297, 3.62, 21.468], [4.922, 8.989, 18.874], [7.989, 7.118, 22.999], [5.178, 0.121, 22.946], [7.658, 5.37, 21.185], [6.37, 3.678, 15.567], [4.931, 1.821, 18.914], [7.66, 8.869, 21.186], [5.178, 3.621, 22.948], [3.882, 5.369, 22.574], [3.76, 7.202, 18.912], [1.077, 3.622, 19.252], [3.882, 1.868, 22.575], [5.17, 2.023, 15.536], [6.279, 7.113, 19.366], [10.383, 8.874, 20.985], [5.132, 5.374, 20.991], [6.098, 8.627, 17.308], [10.429, 3.621, 22.94], [2.737, 3.62, 22.996], [8.894, 8.52, 17.19], [1.059, 0.162, 19.266], [10.108, 1.91, 18.787], [6.299, 3.657, 19.336], [6.547, 0.118, 21.474], [6.173, 0.114, 19.389], [9.004, 3.602, 19.052], [9.003, 7.052, 19.173], [2.737, 0.119, 22.997], [2.511, 7.123, 17.346], [10.382, 1.874, 20.983], [2.411, 8.87, 21.182], [9.122, 0.161, 18.726], [9.134, 5.369, 22.57], [6.546, 3.62, 21.474], [5.131, 1.875, 20.99], [2.365, 3.66, 17.616], [1.18, 8.8, 17.391], [2.736, 7.119, 22.995], [10.15, 8.774, 18.776], [2.41, 5.37, 21.184], [4.837, 2.789, 13.376], [5.825, 10.425, 12.941], [8.127, 5.752, 14.577], [8.165, 4.433, 11.675], [9.222, 3.612, 13.704], [3.9, 0.272, 14.496], [3.65, 1.899, 17.03], [8.723, 5.381, 17.251], [4.979, 8.826, 15.541], [1.444, 0.152, 15.276], [5.029, 8.501, 13.433], [5.965, 4.069, 11.781], [9.952, 1.593, 13.428], [3.662, 0.207, 19.045], [5.059, 5.492, 15.579], [3.651, 9.181, 17.114], [7.668, 0.005, 17.031], [10.215, 1.273, 15.494]]}, "structure_after_r2SCAN": {"cell_angstrom": [10.5, 10.5, 28.0], "elements": "O O Si Si O O O O O Si O O O Si Si Si O O Si O Si O O Si O Si O Si O O O O O O O Si Si O Si O Si Si Si O O O Si Si O Si O O O O Si O O Si O O O O O O Si O O O O O Si O Hf O O O O Hf Hf Hf O O O O O Hf O Hf O Hf O O O O Hf Hf O O Hf O O O Hf Hf Hf O O O O Hf O O Hf O O Hf Hf O O O O O O O O Hf O Hf O O O O Hf O O O Hf Hf O Hf O O Hf O O Hg Hg O Hg O O O Sc O O Sc O O Sc O Hg Sc", "tags": "010111000101001111101011001110110110000000100001010000011011101101010011221212221111212121112222121211121222112221121122122111121112122122211212111111111111111111", "positions_angstrom": [[4.548, 9.423, 6.043], [9.842, 3.4, 9.157], [1.286, 8.733, 8.652], [0.652, 2.495, 9.531], [3.722, 7.351, 15.363], [3.333, 0.777, 10.273], [8.358, 1.677, 8.213], [8.595, 7.397, 7.506], [8.01, 4.345, 7.318], [4.239, 6.31, 10.018], [7.079, 8.586, 5.553], [0.71, 1.367, 10.7], [4.397, 6.359, 8.43], [4.321, 5.8, 6.933], [8.713, 0.653, 13.127], [2.432, 0.653, 13.846], [8.851, 8.546, 9.894], [5.404, 6.069, 13.062], [9.183, 5.576, 11.146], [0.946, 1.65, 8.195], [9.364, 7.334, 8.909], [2.76, 8.645, 7.964], [5.88, 1.169, 9.419], [3.082, 3.542, 13.59], [8.089, 6.135, 5.327], [7.242, 4.876, 5.974], [6.916, 8.044, 11.724], [4.37, 1.847, 9.573], [7.318, 1.412, 12.673], [6.336, 0.711, 5.071], [4.466, 7.654, 10.92], [2.683, 5.923, 10.321], [6.229, 2.314, 7.11], [8.934, 10.773, 14.693], [2.534, 4.479, 12.414], [0.662, 1.818, 6.584], [0.393, 9.435, 5.977], [3.767, 2.085, 8.045], [6.037, 2.273, 5.513], [2.039, 2.406, 6.008], [8.977, 3.139, 7.782], [6.831, 1.205, 8.111], [1.912, 0.268, 10.868], [0.237, 0.528, 5.678], [6.647, 10.227, 7.49], [4.456, 2.57, 5.372], [3.451, 2.866, 6.628], [8.478, 8.39, 11.472], [1.895, 8.942, 5.536], [1.796, 4.776, 11.001], [9.952, 2.892, 6.499], [6.951, 3.549, 5.001], [3.434, 4.455, 6.91], [9.718, 8.455, 5.384], [8.378, 7.651, 5.919], [4.665, 3.009, 10.615], [1.806, 3.543, 9.952], [3.227, 8.516, 6.39], [8.879, 9.776, 12.231], [0.227, 5.055, 11.366], [2.09, 10.408, 12.45], [3.613, 6.975, 6.063], [2.097, 2.244, 13.639], [5.489, 5.436, 10.496], [6.135, 9.835, 5.993], [8.918, 5.956, 9.606], [0.512, 7.299, 8.829], [9.228, 7.026, 11.989], [0.296, 9.447, 7.59], [5.799, 5.492, 6.367], [5.444, 7.481, 12.22], [1.434, 9.438, 10.084], [1.193, 0.362, 21.136], [5.028, 9.116, 20.657], [9.082, 2.59, 16.563], [10.325, 0.366, 22.609], [0.931, 7.339, 18.987], [9.03, 2.112, 22.237], [1.192, 7.362, 21.135], [9.03, 9.11, 22.239], [1.119, 5.67, 16.966], [1.11, 2.168, 16.901], [6.234, 0.289, 15.321], [6.648, 7.257, 15.244], [5.073, 7.365, 22.615], [7.374, 7.358, 17.33], [7.885, 0.362, 22.665], [4.822, 5.6, 18.626], [2.305, 2.112, 20.853], [10.155, 5.674, 18.462], [3.662, 3.76, 18.704], [3.627, 5.553, 17.007], [10.326, 7.365, 22.61], [7.885, 3.863, 22.664], [3.777, 9.111, 22.24], [6.442, 7.362, 21.141], [6.147, 5.642, 17.124], [10.278, 5.618, 20.652], [2.144, 0.312, 17.235], [7.553, 2.112, 20.853], [6.444, 2.032, 17.101], [3.067, 4.221, 15.053], [7.515, 3.953, 17.22], [1.192, 3.862, 21.136], [4.765, 9.229, 18.597], [7.884, 7.361, 22.666], [5.073, 0.364, 22.614], [7.554, 5.613, 20.852], [6.24, 3.852, 15.393], [4.903, 2.046, 18.585], [7.556, 9.112, 20.853], [5.074, 3.864, 22.615], [3.777, 5.612, 22.241], [3.662, 7.439, 18.628], [0.986, 3.891, 18.872], [3.778, 2.111, 22.242], [5.234, 2.091, 15.24], [6.196, 7.32, 19.051], [10.278, 9.116, 20.653], [5.027, 5.617, 20.658], [5.963, 8.848, 17.064], [10.325, 3.864, 22.608], [2.632, 3.863, 22.664], [8.64, 9.011, 16.925], [0.885, 0.399, 18.918], [10.125, 2.294, 18.436], [6.207, 3.849, 18.934], [6.442, 0.361, 21.142], [6.074, 0.336, 19.054], [8.92, 3.886, 18.771], [8.936, 7.368, 18.721], [2.633, 0.362, 22.664], [2.46, 7.372, 17.03], [10.278, 2.117, 20.651], [2.306, 9.112, 20.849], [9.014, 0.483, 18.362], [9.029, 5.612, 22.238], [6.441, 3.863, 21.141], [5.026, 2.118, 20.657], [2.372, 3.954, 17.147], [1.053, 9.026, 17.092], [2.632, 7.362, 22.663], [10.108, 9.051, 18.505], [2.305, 5.612, 20.851], [4.646, 3.074, 13.391], [5.873, 10.481, 12.565], [8.163, 6.058, 14.364], [8.017, 4.573, 11.648], [9.299, 3.887, 13.591], [3.969, 0.482, 14.337], [3.813, 2.09, 16.687], [8.684, 5.643, 16.933], [4.925, 8.998, 15.285], [1.474, 0.284, 15.105], [4.965, 8.73, 13.192], [5.884, 4.115, 11.761], [9.873, 1.84, 13.105], [3.549, 0.476, 18.741], [5.021, 5.759, 15.232], [3.53, 9.378, 16.819], [7.614, 0.306, 16.885], [10.314, 1.609, 15.152]]}, "run_times": ["melt and quench of 2 cells with the learned potential PET-MAD, 64 runs (162 atoms): 2,800 to 8,957 s each on 4 vCPUs (AMD EPYC, Intel Xeon).", "r²SCAN relaxation, 122 runs (162 atoms): 133 to 1,452 s each on 16 vCPUs (AMD EPYC, Intel Xeon).", "HSE06 single point, 2 runs (162 atoms): 422 to 810 s each on 16 vCPUs (AMD EPYC, Intel Xeon)."]}